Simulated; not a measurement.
{"formula": "HgZn2Te3", "space_group": "Cc", "property": "refractive index and optical absorption", "method": {"name": "r²SCAN with spin–orbit coupling, by independent particles, with the shift that would give HSE06's gap without the coupling, and without excitons, local fields or phonons", "program": "dft", "known_error": "In our tests it missed 15 measured gaps of compounds of Tl, Pb or Bi by 0.4 eV on average, mostly too low, and eight refractive indices were 4% too high."}, "notes": ["Each transition is smeared by 0.1 eV, which limits how well an onset is placed.", "The onsets share the error of HSE06's gap. In our tests on 150 semiconductors to which it gave 1 to 4 eV, HSE06 missed the measured gap by 0.3 eV on average, and was up to about 1 eV too narrow in ionic ones.", "The remaining notes are on the crystal's structure and ground state.", "Without spin–orbit coupling, a narrow gap in r²SCAN+rVV10 of a compound of Sb, Te, Hg or Tl can be too wide as well as too narrow.", "With spin–orbit coupling a gap in r²SCAN+rVV10 is usually too narrow, so it needn't be nearer the real one than the gap without."], "caution": "Some of these results are doubtful; see the notes after them.", "values": {"refractive_index_at_long_wavelengths": 2.96, "electronic_permittivity": 8.77, "refractive_index_at_589_nm": 3.37, "refractive_index_at_589_nm_by_polarisation": {"at 16° from c": 3.33, "along b": 3.39, "at 35° from a": 3.39}, "birefringence_at_long_wavelengths": 0.038, "birefringence_at_589_nm": 0.06, "abbe_number": null, "onset_of_direct_absorption_at_1_per_μm_eV": 1.18, "onset_above_band_gap_eV": 0.0, "onset_of_direct_absorption_at_10_per_μm_eV": 2.39, "direct_absorption_at_589_nm_per_μm": 5.5, "efficiency_of_an_ideal_solar_cell_0.5_μm_thick_by_direct_absorption_percent": 27.9}, "structure": {"cell": {"a": 7.609, "b": 13.22, "c": 7.603, "beta": 109.23}, "sites": [["Hg", "4a", 0, 0.0868, 0], ["Zn", "4a", 0.0021, 0.2538, 0.5027], ["Zn", "4a", 0.0018, 0.417, 0.0013], ["Te", "4a", 0.1088, 0.418, 0.3689], ["Te", "4a", 0.1344, 0.2604, 0.871], ["Te", "4a", 0.1372, 0.0925, 0.3911]], "relaxed_in": "r²SCAN+rVV10", "starting_structure": "a calculated one from the Alexandria database"}, "ground_state": {"method": "r²SCAN+rVV10", "program": "dft", "energy_above_hull_meV_per_atom": 4, "magnetic_order": "none"}, "notes_on_the_results": {"notes": ["Every transition is moved up by 0.44 eV, which without the coupling would make the least direct gap 1.44 eV, as in HSE06. The coupling narrows r²SCAN's least direct gap by 0.26 eV, to 0.74 eV, which the shift makes 1.18 eV. It narrows r²SCAN's band gap by 0.26 eV, and the same change turns the 1.44 eV in HSE06 into 1.18 eV.", "The absorption at 589 nm is rough: near that height above the edge, a sum on this k-mesh without the coupling is up to 20% off the converged absorption. The absorption that is given below without the coupling is the converged one.", "Up to 8 eV, the mean ε₂, smoothed, has peaks of 9.0 at 3.5 eV and 12 at 5.1 eV.", "Light of 589 nm lies above the direct gap, so the index there is the real part of a complex one, which we haven't tested and which can change fast with the wavelength. The mean index rises by 0.3259 from 656 to 486 nm, for an Abbe number of 7.3, which doesn't count, since the crystal absorbs at or near those wavelengths.", "Sunlight (AM1.5G) offers 40.9 mA/cm² above the band gap of 1.18 eV, of which a film 500 nm thick on a mirror, with no reflection at its front, absorbs 34.4. With only the radiative loss of a perfect absorber with that gap, a film's efficiency would be 27.9%.", "Without the coupling, by the same functional and shift, absorption would reach 1 per μm at 1.44 eV, which is at its band gap of 1.44 eV; at 589 nm the absorption would be 5.3 per μm and the index 3.37; a film's efficiency would be 28.1%."]}, "run_times": {"this_property": ["r²SCAN single point, 2 runs (12 atoms): 9 s (3×3×3 k-mesh) and 48 s (5×5×5 k-mesh) on 4 vCPUs.", "r²SCAN single point with band energies (12 atoms, 4×4×4 k-mesh, bands at 94 k-points): 43 s on 4 vCPUs (Intel Xeon 6975P-C).", "r²SCAN single point with band energies (12 atoms, 4×4×4 k-mesh, bands at 5 k-points): 3 s on one H100 GPU.", "HSE06 single point (12 atoms, 36 k-points): 22 s on 16 vCPUs (AMD EPYC).", "r²SCAN+SOC single point with band energies (12 atoms, 36 k-points, with a search for the band edges over many further k-points): 39 s on 16 vCPUs (AMD EPYC).", "r²SCAN+SOC single point with independent-particle optics (12 atoms, 100 k-points, 800-point k-mesh for the optics, 128 empty bands): 29 min on 32 vCPUs (AMD EPYC).", "r²SCAN single point with independent-particle optics (12 atoms, 100 k-points, 800-point k-mesh for the optics, 64 empty bands): 9.7 min on 16 vCPUs (AMD EPYC).", "r²SCAN single point with independent-particle optics (12 atoms, 96 k-points, 64 empty bands): 30 min on 4 vCPUs (AMD EPYC).", "Together these used 20 vCPU-hours and 3 s of an H100."]}}